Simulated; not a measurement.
{"property": "capture of carriers at a defect's level", "host": "Hf₀.₅Zr₀.₅O₂ in hafnia's polar orthorhombic form, with Hf and Zr in alternate (001) planes", "formula": "HfZrO4", "space_group": "Pc", "defect": "Y on a site of Hf next to an interstitial H", "symbol": "Y_Hf–H_i", "level": "(-1/-2)", "method": "Every value is calculated by DFT, and not measured, in our plane-wave PAW DFT code. Each is under its method's name: the screened hybrid HSE06; DD-r²SCAN, which is r²SCAN with a share of 1/ε∞ = 0.205 of unscreened exact exchange; the middle-range hybrid HISS; or plain r²SCAN, whose gap is too narrow. The cell has 144 sites, on r²SCAN's lattice, with one mean-value k-point and smooth cutoffs centred on 510 eV (HSE06 and HISS) and 540 eV (DD-r²SCAN and r²SCAN). Each charge's start came from a search of many sites, shapes and spins in r²SCAN and HSE06, on an earlier build. HSE06 relaxed those starts. To find two states that a downhill path joins, one charge's structure is then given the other charge and relaxed. Each method relaxed both states at those spins, and followed each along the line through the minima, with closed shells kept unpolarised. Lower electronic states were searched for at both minima's structures, and not at the other points. The points take a looser SCF tolerance than the default, which moved a test's energy by under 0.2 meV. Where the carrier leaves its orbital on the defect, the difference of the two curves is extended as a straight line. Levels have Kumagai and Oba's correction (Phys. Rev. B 89, 195205), and count from that method's own band edges. The ions beyond the cell are added, as a second vibration that a point charge displaces, to the relaxation energies, Huang–Rhys factors, light, barriers and cross-sections. Cross-sections follow Alkauskas, Yan and Van de Walle (Phys. Rev. B 90, 075202), on each method's anharmonic curves. All take HSE06's electron–phonon coupling with the bands within 26 meV of the edge, uncorrected for the cell's charge, and a point charge's Sommerfeld factor at HSE06's harmonic mean mass. That analysis is by our own code. There is no spin–orbit coupling, dispersion term, vibrational entropy or narrowing of the gap by vibrations.", "lab_check": {"result": "This kind missed most of the marks that were set before it was compared with measurements. Only its levels passed. The figures are HSE06's, mostly for Si, Ge and GaN, and no gate oxide or silicon nitride was checked.", "levels": "Passed in HSE06 and DD-r²SCAN, and missed in the other two. 55 of 57 were found, and missed by 0.13 eV on average (10% of the gap), and by up to 0.67. DD-r²SCAN's missed by 0.13, HISS's by 0.18 and r²SCAN's by 0.28. Differences within a host missed by 0.14 eV, which is 90% of their mean size, though those over 0.2 eV had the right sign in 93% of pairs. The only three in oxides (Ga₂O₃ and ZnO) were all about 0.4 eV too shallow (34 to 71% of their depth). HSE06's gaps of GaN and AlN are 8% too narrow, and the other hybrids' 5 to 16% too wide. Oxides' gaps may be further off.", "relaxation_energies": "Missed. 20 were too large by 0.17 eV on average (53% of the measured mean), as an offset and not a factor, and the other hybrids' were larger still. In GaN about 0.07 eV of that comes from how the measured ones are defined. Changes within a host were good to 28%, and those over 0.1 eV had the right sign in 96% of pairs. Ten phonon energies were 37% too low, largely as they leave out the ions beyond the cell.", "light": "Missed. All 16 energies were too low, by 0.45 eV on average (17%; DD-r²SCAN's missed by 12% and HISS's by 11%) and by up to 1.3 in ZnO, though changes over 0.2 eV within a host all had the right sign. Ten widths in GaN were within 11% on average, but their order was unreliable.", "cross_sections": "Missed badly. 30 of 44 got a value. The 16 that release under three times their relaxation energy were off by a median factor of 10, and by up to 10⁵. The other 14 were off by a median factor of about 6,000, and by up to 10¹⁰ or more, nearly all too low, as were all 7 at attractive centres.", "barriers": "Missed. The cross-sections' own had a value for only 11, which missed by 0.02 eV on average, or as much as their size. Of the 16 classical barriers on the curves, 8 were under 0.1 eV, and the rest were 0.12 to 2.3 eV. So a high barrier or a small cross-section here doesn't show that the real capture is slow."}, "known_error": "A random sample, of 69 levels of 25 defects, was repeated in HSE06 in a cell about twice as large, at one k-point. In gaps over 2 eV the levels moved by 0.3% of the gap on average, the relaxation energies by 1.5% of their mean and the barriers by 5% of theirs. In narrower gaps those were 1.3%, 7% and 27%, the last mostly in a few cases. Cross-sections typically moved under twofold, but at worst by over 10⁵ (in Ge). By the later, fuller set of those repeats, about one in nine distances between the minima, and one in seven Huang–Rhys factors, moved by 10% or more. Searching 26 crossings in all coordinates changed their barriers by about 20% of their mean, and lowered 5 by over 0.1 eV. In a small cell, VASP's HSE06 repeated 172 sums of the two relaxation energies to 0.3% of their mean in the wider gaps, and to 0.5% in the narrower. In one more it ended in another electronic state, and was 55% higher. A barrier that rests on an extended curve is rough. Searching 61 defects again, with three times the random moves, found a lower state at 7 of their 183 stable charges (4%).", "definitions": "Q is the mass-weighted distance along the straight line from the higher charge's minimum (x = 0) to the lower's (x = 1). A charge's relaxation energy is its energy at the other's structure above its own minimum. Its phonon energy is from the cell's curvature along Q about that minimum, and its Huang–Rhys factor counts the phonons in its relaxation. A barrier on the curves is the least classical energy at which the two states meet, with the carrier at its band's edge. Tunnelling or a crossing off the line can make a real activation energy far lower, and a repulsive centre's field adds to it. Marcus's is (released − λ)²/4λ, for the mean relaxation energy λ, where the two are within twofold. A capture is inverted if it releases more than the final charge's relaxation energy. Light's energies are vertical ones, between the level and that band's edge. They're given where they lie in the gap and both charges keep the carrier on the defect, and don't show that it glows. A width is at half height, for a Gaussian. It takes one vibration along the line for all those in the cell, and so is narrower than they would give wherever soft and stiff ones both take part. A cross-section is for direct capture by many phonons alone, into one final structure, and is the coefficient over √(3kT/m), with the density-of-states mass. It leaves out capture through excited or hydrogen-like states, other vibrations, Auger capture and light, so a real one can be far larger. The carrier is taken to be in its band, though many oxides trap holes by themselves. A host's atom between the sites, with an empty site beside it, has sometimes just swung aside by about 1 Å, with its bonds whole. A small v is a vacancy.", "notes_with_values_in_HSE06_unless_they_name_another_method": ["In this host HSE06 traps a hole with no defect, about 0.35 eV from its band's edge. So a defect binds one only by as much as its level is deeper than that.", "Some of these results are doubtful; see the notes after them."], "band_gap_eV": {"HSE06": 5.62, "DD-r²SCAN": 6.33, "HISS": 6.49, "r²SCAN": 4.47}, "level_above_valence_band_eV": {"HSE06": 2.9, "DD-r²SCAN": 3.22, "HISS": 3.47, "r²SCAN": 2.1}, "distance_between_the_minima_u½Å": {"HSE06": 6.64, "DD-r²SCAN": 6.66, "HISS": 6.69, "r²SCAN": 6.67}, "longest_move_of_an_atom_Å": {"HSE06": 0.69, "DD-r²SCAN": 0.69, "HISS": 0.7, "r²SCAN": 0.7}, "part_of_each_relaxation_energy_from_ions_beyond_the_cell_eV": 0.29, "states": [{"charge": -1, "net_spin_μB": 1, "structure_in_HSE06": "One Y lies on a 7-fold site of Hf, with 7 O at 2.16 to 2.38 Å and 1 H at 2.41 Å. One H lies between the sites, with 1 O at 1.01 Å. Those two atoms are 2.41 Å apart.", "relaxation_energy_eV": {"HSE06": 2.08, "DD-r²SCAN": 2.09, "HISS": 2.3, "r²SCAN": 1.79}}, {"charge": -2, "net_spin_μB": 0, "structure_in_HSE06": "One Y lies on a 7-fold site of Hf, with 7 O at 2.17 to 2.42 Å and 1 H at 2.28 Å. One H lies between the sites, with 1 Zr at 1.97 Å, 4 O at 2.17 to 2.36 Å, 1 Hf at 2.18 Å and 1 Y at 2.28 Å. Those two atoms are 2.28 Å apart. Of the host's other atoms, these have drawn together: O–Zr from 3.23 to 2.45 Å.", "relaxation_energy_eV": {"HSE06": 3.23, "DD-r²SCAN": 3.45, "HISS": 3.66}}], "electron_capture": {"reaction": "Y_Hf–H_i(-1) + e⁻ → Y_Hf–H_i(-2)", "centre": "repulsive", "energy_released_eV": {"HSE06": 2.72, "DD-r²SCAN": 3.11, "HISS": 3.03, "r²SCAN": 2.37}, "Marcus's_barrier_eV": {"HSE06": 0.0, "DD-r²SCAN": 0.01, "HISS": 0.0}, "absorbed_light_that_frees_the_carrier_eV": {"HSE06": 4.79, "DD-r²SCAN": 5.2, "HISS": 5.33, "r²SCAN": 4.16}}, "hole_capture": {"reaction": "Y_Hf–H_i(-2) + h⁺ → Y_Hf–H_i(-1)", "centre": "attractive", "energy_released_eV": {"HSE06": 2.9, "DD-r²SCAN": 3.22, "HISS": 3.47, "r²SCAN": 2.1}, "Marcus's_barrier_eV": {"HSE06": 0.01, "DD-r²SCAN": 0.02, "HISS": 0.02}, "emitted_light_eV": {"HSE06": 0.83, "DD-r²SCAN": 1.13, "HISS": 1.17, "r²SCAN": 0.31}}, "agreement_between_methods": {"the_level_lies": {"in the gap's upper half": "HSE06, DD-r²SCAN and HISS", "in the gap's lower half": "r²SCAN"}, "the_electron's_capture_is": {"not inverted": "HSE06, DD-r²SCAN and HISS"}, "the_hole's_capture_is": {"inverted": "HSE06, DD-r²SCAN and HISS"}}, "atoms_in_HSE06": {"orbital_that_takes_the_carrier": "By Löwdin's projections at x = 0.67 and one k-point, which can make like atoms differ, it has 30% on H1 (mostly s), 25% on O1 (mostly p) and 13% on Zr1 (mostly d), and 1% on the half of the atoms that is furthest from the defect.", "bonds_and_near_distances_that_change_most_Å_from_-1_to_-2": ["O1–H1 1.013 → 2.171", "O1–Zr2 3.276 → 2.450", "Zr1–H1 2.572 → 1.968", "O11–Hf1 2.238 → 2.542", "Hf1–H1 2.423 → 2.176", "O12–Hf1 2.132 → 2.308"], "columns": "atom | place at x = 0, in Å from the defect's middle | move to x = 1, in Å | moments at x = 0 and 1, in μB | Bader charges likewise", "nearest_atoms": ["Y1 | -1.18 -0.24 0.05 | 0.14 0.06 -0.01 | 0.05 0.00 | 2.25 2.24", "H1 | 1.18 0.24 -0.05 | -0.03 -0.01 0.61 | 0.08 0.00 | 0.42 -0.56", "O1 | 0.77 0.85 -0.76 | -0.32 0.34 -0.50 | 0.08 0.00 | -1.32 -1.38", "O2 | -2.02 1.55 -0.81 | -0.06 -0.01 0.06 | 0.00 0.00 | -1.39 -1.38", "O3 | -2.59 -1.30 1.33 | 0.05 0.04 -0.02 | 0.00 0.00 | -1.39 -1.39", "O4 | -0.55 0.79 1.93 | -0.05 -0.02 0.11 | 0.01 0.00 | -1.37 -1.37", "O5 | 0.04 -1.61 -1.32 | 0.02 0.02 0.00 | 0.00 0.00 | -1.41 -1.41", "O6 | -2.75 -1.31 -1.30 | 0.04 0.03 -0.01 | 0.00 0.00 | -1.39 -1.39", "O7 | 2.61 -1.17 -1.28 | -0.01 0.00 -0.01 | 0.01 0.00 | -1.40 -1.40", "O8 | 0.10 -1.79 1.34 | 0.04 0.03 -0.01 | 0.04 0.00 | -1.41 -1.39", "O9 | 2.10 1.52 1.78 | -0.02 0.08 0.23 | 0.02 0.00 | -1.38 -1.36", "Hf1 | 1.62 2.62 0.03 | -0.08 -0.31 0.06 | 0.02 0.00 | 2.76 2.74", "Zr1 | 1.19 -0.26 2.47 | 0.00 0.04 0.00 | 0.40 0.00 | 2.43 2.65", "O10 | 3.32 1.51 -0.70 | -0.07 -0.09 0.01 | 0.00 0.00 | -1.38 -1.39", "Hf2 | 1.53 -2.54 0.00 | 0.01 0.00 -0.02 | 0.07 0.00 | 2.74 2.77", "O11 | -0.01 3.45 -1.27 | -0.12 0.19 -0.03 | 0.00 0.00 | -1.40 -1.36", "Zr2 | -1.44 2.46 -2.56 | 0.12 -0.08 0.10 | 0.00 0.00 | 2.73 2.73", "O12 | 2.82 3.88 1.26 | -0.01 -0.05 0.01 | 0.00 0.00 | -1.39 -1.39"]}, "host_crystal": {"primitive_cell_Å": ["0.0000 5.0511 0.0000", "-0.0077 0.0000 5.0781", "5.2654 0.0000 -0.0080"], "supercell_matrix": [[-2, 1, -1], [1, -2, -1], [-1, -2, 1]], "nearest_image_Å": 12.5, "means_over_directions_in_r²SCAN": {"optical_permittivity": 4.88, "static_permittivity": 23.6, "mean_longitudinal_optical_phonon_meV": 83}, "masses_of_one_band_and_valley_in_HSE06": {"electron": {"density_of_states": 1.8, "harmonic_mean": 1.8}, "hole": {"density_of_states": 2.5, "harmonic_mean": 1.7}}}, "notes_on_the_results": {"notes_with_values_in_HSE06_unless_they_name_another_method": ["Y_Hf–H_i(-1) is never the lowest charge (a negative U), by at least 1.36 eV: 0 and -2 are equal at 4.03 eV from the valence band's edge.", "This Y_Hf–H_i(-2) lies 0.23 eV above the lowest that was found at that charge, and so is metastable. The level between the two charges' lowest states is at 2.67 eV from the valence band's edge.", "At the other charge's structure Y_Hf–H_i(-2) has a lower electronic state than the one whose values are given: by 0.10 eV in HSE06 (net spin 0 μB), 0.14 eV in DD-r²SCAN (net spin 0 μB) and 0.20 eV in HISS (net spin 0 μB).", "In HSE06, DD-r²SCAN, HISS and r²SCAN the two states didn't keep one localised orbital and their own minima along the line, so there are no curves."]}, "run_times": ["HSE06 relaxation and search for lower electronic states in our DFT code, 4 runs (145 atoms): 32 to 48 s each on one H100.", "HSE06 in our DFT code: both charges' relaxations, the points of both curves, and the searches for lower electronic states (145 atoms): 247 s on one H100.", "HSE06 relaxation of the perfect supercell, and band edges in the primitive cell, in our DFT code (144 atoms): 24 s on one H200.", "HSE06 electron–phonon couplings with the band edges in our DFT code (145 atoms): 61 s on one H100.", "DD-r²SCAN in our DFT code: both charges' relaxations, the points of both curves, and the searches for lower electronic states (145 atoms): 303 s on one H100.", "DD-r²SCAN relaxation of the perfect supercell, and band edges in the primitive cell, in our DFT code (144 atoms): 24 s on one H200.", "HISS in our DFT code: both charges' relaxations, the points of both curves, and the searches for lower electronic states (145 atoms): 283 s on one H100.", "HISS relaxation of the perfect supercell, and band edges in the primitive cell, in our DFT code (144 atoms): 34 s on one H200.", "r²SCAN in our DFT code: both charges' relaxations, the points of both curves, and the searches for lower electronic states (145 atoms): 1,068 s on 32 vCPUs (AMD EPYC 9755).", "r²SCAN relaxation of the perfect supercell, and band edges in the primitive cell, in our DFT code (144 atoms): 17 s on 32 vCPUs (AMD EPYC)."]}